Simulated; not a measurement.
{"formula": "Zn2GeSiAs4", "space_group": "I-42m", "property": "band gap under pressure", "method": {"name": "r²SCAN, from cells of slightly less and more volume with the shape and atoms relaxed, at 0 K", "program": "dft", "known_error": "In our tests of r²SCAN on nine mostly stiff crystals without moments, the gap's dE/d ln V was on average 1.0 eV from the measured one and its dE/dP 7 meV per GPa, though a soft crystal's error per GPa can be many times that."}, "caution": "The crystal's structure or ground state is in some doubt; see the notes after the results.", "structure": {"cell": {"a": 5.563, "c": 11.353}, "sites": [["Zn", "4d", 0, 0.5, 0.25], ["Ge", "2a", 0, 0, 0], ["Si", "2b", 0, 0, 0.5], ["As", "8i", 0.2434, 0.2434, 0.3743]], "relaxed_in": "r²SCAN", "starting_structure": "a calculated one from the Alexandria database"}, "values": {"gap_slope_with_pressure_meV_per_GPa": null, "gap_slope_with_log_volume_eV": null, "least_direct_gap_slope_with_log_volume_eV": null, "hydrostatic_bulk_modulus_GPa": 73.2}, "ground_state": {"method": "r²SCAN", "program": "dft", "energy_above_hull_meV_per_atom": 35, "band_gap_eV": 0.06, "magnetic_order": "none"}, "notes_on_the_results": {"notes": ["With 1% less and more volume (steps of 0.01 in ln V), and the shape and atoms relaxed, the pressure changes by +0.75 and −0.72 GPa, which is a bulk modulus of 73.2 GPa. Each 1% of volume changes a by 0.35% and c by 0.30%.", "The r²SCAN gap falls under 0.05 eV, which counts as none, when stretched, so no slope is given. From the squeezed cell to the stretched one, the conduction bands begin 0.082, 0.058 and 0.035 eV above the top of the valence bands.", "The remaining notes are on the crystal's structure and ground state.", "In r²SCAN, a gap as narrow as this crystal's is often half the real one, or less."]}, "run_times": {"this_property": ["r²SCAN relaxation in a fixed cell, 5 runs (8 atoms, 600 k-points): from 8 s (1 step) to 16 s (3 steps) on 16 vCPUs (AMD EPYC), summing to 61 s.", "r²SCAN single point with band energies, 3 runs (8 atoms, 245 k-points, bands at 114 k-points): 24 to 30 s each on 4 vCPUs (AMD EPYC), summing to 80 s.", "Together these used 22 vCPU-minutes."]}}